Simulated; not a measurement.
{"material": "amorphous Sb₂₄Ge₈S₆₈", "nominal_atomic_percent": {"Ge": 8.0, "S": 68.0, "Sb": 24.0}, "how_its_cells_were_made": "A learned potential (a NEP) cooled 6 melts of about 100 atoms (starting temperature 1200 K) at 0.7 K/ps, under 0.3 GPa, and another, PET-MAD, annealed them. VASP, in r²SCAN+rVV10 without spin, then relaxed each glass's atoms and volume at 0 K. The melts were cooled under a load, which was chosen to bring six trial glasses near their measured densities. So fast a quench leaves more disorder than a real glass has, and the composition may really crystallise or unmix.", "cell": "Number 1 of 6. One cell's values scatter about the glass's.", "atoms_in_the_cell": {"Ge": 8, "S": 68, "Sb": 24}, "structure": {"method": "A learned potential's quench, last relaxed in r²SCAN+rVV10 by our DFT code.", "cubic_cell_side_angstrom": 13.942, "positions_angstrom": {"Ge": [[6.64, 10.87, 0.02], [6.79, 2.72, 12.13], [0.17, 4.25, 10.87], [1.7, 10.38, 5.01], [12.61, 3.21, 2.7], [0.71, 12.2, 0.03], [12.08, 6.28, 8.86], [3.56, 5.54, 0.92]], "S": [[0.82, 0.73, 4.89], [7.13, 3.47, 0.32], [11.86, 10.3, 11.57], [4.24, 4.85, 9.56], [6.91, 7.34, 8.5], [8.34, 0.51, 6.47], [11.44, 4.69, 1.56], [1.66, 12.78, 12.07], [13.79, 11.54, 4.54], [7.27, 4.25, 10.52], [1.41, 5.99, 11.43], [6.05, 11.84, 5.46], [8.6, 0.38, 2.69], [11.83, 6.83, 6.68], [2.82, 9.53, 13.57], [2.51, 3.73, 0.16], [8.5, 3.68, 4.32], [5.48, 0.01, 8.87], [8.35, 1.12, 11.95], [4.17, 0.75, 5.96], [6.03, 2.1, 1.39], [11.49, 2.07, 4.22], [9.9, 3.32, 7.91], [9.06, 8.38, 5.76], [4.74, 2.07, 11.77], [12.64, 8.23, 2.94], [12.25, 13.47, 7.04], [6.35, 3.38, 7.13], [11.23, 5.24, 5.54], [12.16, 7.35, 13.1], [6.39, 8.8, 13.19], [2.86, 10.03, 3.16], [13.08, 4.29, 8.89], [8.53, 11.68, 13.1], [5.02, 12.33, 13.32], [2.89, 11.65, 6.41], [4.64, 5.19, 2.84], [3.37, 8.45, 9.19], [1.48, 1.19, 1.3], [8.89, 12.62, 9.23], [13.48, 1.89, 1.02], [6.95, 0.26, 1.49], [1.65, 2.62, 10.9], [13.39, 7.98, 9.24], [4.69, 5.98, 12.97], [8.8, 5.91, 13.26], [1.5, 13.15, 1.92], [7.22, 8.41, 4.82], [0.91, 9.97, 0.27], [11.96, 13.36, 10.35], [4.15, 8.68, 4.03], [4.3, 6.3, 6.56], [6.03, 11.02, 2.19], [6.09, 10.66, 9.09], [11.95, 0.62, 8.67], [9.19, 8.65, 1.46], [10.1, 6.6, 9.85], [12.49, 12.65, 13.9], [0.48, 11.05, 8.8], [9.18, 9.96, 7.08], [0.29, 4.11, 3.94], [2.07, 7.03, 1.59], [10.79, 11.4, 3.06], [12.53, 3.87, 12.35], [1.58, 0.54, 8.72], [2.25, 3.58, 6.52], [0.82, 8.51, 5.81], [10.15, 0.75, 1.33]], "Sb": [[7.71, 10.71, 3.93], [11.42, 9.7, 1.37], [8.86, 4.96, 6.37], [3.45, 11.16, 11.77], [5.04, 8.58, 7.37], [13.4, 5.41, 0.15], [9.65, 4.67, 11.31], [0.87, 12.85, 7.14], [2.84, 6.54, 3.96], [2.58, 6.28, 8.39], [12.02, 11.08, 9.24], [3.37, 4.24, 11.8], [12.52, 9.43, 5.06], [6.97, 12.58, 7.63], [8.1, 9.26, 9.31], [7.9, 2.08, 8.61], [3.58, 1.95, 8.02], [7.25, 12.94, 11.24], [13.71, 8.68, 11.69], [8.86, 8.36, 12.96], [12.09, 13.42, 2.29], [13.38, 2.65, 5.79], [2.79, 2.23, 4.54], [6.85, 2.04, 5.06]]}}, "density": {"method": "The volume that VASP's r²SCAN+rVV10 gave after the learned potential's quench.", "known_error": "It was about 4% under the measured density in 32 chalcogenide glasses and films.", "g_per_cm3": 3.48}, "thermal_conductivity": {"method": "Calculated by the harmonic theory of Allen and Feldman, in r²SCAN+rVV10 without spin, by our plane-wave PAW DFT code. That relaxed the cell's atoms again at its volume, to 0.003 eV/Å, and found its force constants by perturbation theory, at 300 eV and Γ. They were interpolated to 4×4×4 wavevectors, with the long-ranged forces of the Born charges. A mode's diffusivity sums its couplings to the others by the heat flux, and we gave that sum's delta function a Gaussian's standard deviation of 0.54 meV, which is four spacings of the lower half of the modes. The modes have Bose–Einstein statistics, and the structure is frozen at every temperature. Anharmonicity, the long free paths of sound waves, any electrons' heat and a film's interfaces are left out.", "known_error": "It usually reads low, and it failed its check on changes. For about 35 chalcogenide glasses and films at room temperature, it gave a median of about 0.75 of the measured value, and 0.6 to 1.15 for eight in ten. Most bulk selenides read about 0.7, as did Ge₂Sb₂Te₅, the best-measured film, while one laboratory's films and two Te-rich glasses mostly read high. It followed the changes among bulk Ge–Ga–Se glasses, but among like tellurides it did worse than assuming none. Other temperatures are unchecked, and many such glasses soften or crystallise below 600 K.", "at_300_k_w_per_m_k": 0.183, "along_x_y_and_z_at_300_k_w_per_m_k": [0.174, 0.197, 0.178], "by_temperature_w_per_m_k": {"100 K": 0.149, "150 K": 0.166, "200 K": 0.175, "250 K": 0.18, "300 K": 0.183, "400 K": 0.186, "500 K": 0.188, "600 K": 0.188}}, "dielectric_response": {"method": "Perturbation theory in r²SCAN+rVV10 by our DFT code, on one shifted k-point, with the ions' part from the harmonic modes at Γ. One soft mode can dominate that part in a cell.", "known_error": "These weren't checked against measurements, and defect levels in a quenched cell's gap can inflate them. In 99 chalcogenide cells the electronic constant was a median 6% above that of a method in VASP, and the static one 9%.", "electronic_dielectric_constant": 6.84, "static_dielectric_constant": 14.4, "mean_born_charges_e": {"Ge": 2.7, "S": -1.44, "Sb": 3.18}}, "run_times": ["r²SCAN+rVV10 relaxation, perturbation theory with a field and Allen–Feldman sums in our DFT code (100 atoms): 654 s on 16 vCPUs (AMD EPYC)."]}